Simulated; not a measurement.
{"formula": "Cu2TiTe3", "space_group": "C2/m", "property": "point defect", "of": {"defect": "Al on Ti's site"}, "method": {"name": "HSE06 supercell at one k-point, with the atoms held where r²SCAN left them after a search in PBEsol, and corrected for its size", "program": "VASP 6.6.1, with our DFT code for the band gap and the permittivities, and pydefect 0.10.1 for the correction", "known_error": "Only two deep acceptors' levels were checked, which were 0.06 and 0.13 eV deeper than measured; those tests had no host whose gap r²SCAN closes."}, "notes": ["Charges from +1 to −1 were calculated, in a supercell of 48 atoms whose images lie 10.8 Å apart. There, at one mean-value k-point, away from Γ, VASP relaxed eight defect structures with PBEsol, and then, with r²SCAN, the best at each charge that the defect held. A relaxation stops, often at its first step in the second functional, once it is predicted to gain under 4 meV more in the first or 8 meV in the second, and that gain is counted. One that runs out of steps may have up to 50 meV left. The size correction (after Kumagai and Oba) uses a static permittivity of 14 to 35 by axis, from our DFT code's perturbation theory with r²SCAN. That functional gives this crystal next to no gap, so the permittivity is a rough one, from a coarse k-mesh that avoids the points of high symmetry.", "A shallow level's depth isn't the hybrid's own, since the model takes its mass and permittivity from the study in r²SCAN.", "The remaining notes are on the crystal's structure and ground state.", "r²SCAN puts Cu's and Ag's filled d levels too high, so such a compound's gap is typically 0.6 to 1.1 eV too narrow, and can close."], "caution": "Some of these results are doubtful; see the notes after them.", "values": {"host_band_gap_eV": 0.4, "stable_charges": [0, -1], "transition_levels": [{"charges": "0/-1", "above_valence_band_eV": 0.01, "below_conduction_band_eV": 0.38, "kind": "shallow acceptor"}]}, "structure": {"cell": {"a": 19.987, "b": 4.003, "c": 7.179, "beta": 97.69}, "sites": [["Cu", "4i", 0.0456, 0, 0.1521], ["Cu", "4i", 0.2852, 0, 0.575], ["Ti", "4i", 0.3537, 0, 0.9393], ["Te", "4i", 0.0859, 0, 0.8317], ["Te", "4i", 0.2481, 0, 0.2117], ["Te", "4i", 0.4158, 0, 0.6369]], "relaxed_in": "r²SCAN", "starting_structure": "a measured one from the Crystallography Open Database"}, "ground_state": {"method": "r²SCAN", "program": "our DFT code", "energy_above_hull_meV_per_atom": 0, "magnetic_order": "none"}, "notes_on_the_results": {"notes": ["VASP then ran HSE06 on two of the defect's structures and on the perfect cell, with the atoms held. Those are the states that were stable in r²SCAN or might become so, and the hybrid hasn't tested any other charge. The valence-band top is the perfect cell's highest level, moved by r²SCAN's step from its k-point to the true top, and the gap of 0.4 eV is HSE06's by our DFT code. Spin–orbit coupling is left out, and may narrow that gap by up to a few tenths of an eV.", "As the Fermi level rises through the gap, the defect's charge goes from 0 to −1. (0/−1) is shallow: no deeper state of its hole was found, and a hydrogen-like model with a calculated band mass of 0.43 free-electron masses binds it by roughly 0.013 eV. No positive state was found to be stable in the gap.", "Counting from the valence-band top, the study from r²SCAN's energies, in the same gap, has (0/−1) shallow, about 0.013 eV from the valence-band top by a hydrogen-like model.", "At a charge of −1, it has 3 Cu at 2.64 to 3.06 Å and 6 Te at 2.65 to 3.10 Å, where Ti had 6 Te at 2.64 to 3.06 Å and 3 Cu at 2.79 to 2.97 Å.", "In HSE06 some of the charge is in a band at a charge of 0, so that state is left out.", "These further numbers aren't settled. A state at a charge of 0 isn't counted, since some of the charge is in a band. If it is counted, then by HSE06's own states, at 0 and −1, (0/−1) lies 0.04 eV above the valence-band top. The energy of so spread a hole depends on the cell. At its one k-point, the perfect crystal's highest filled level lies 0.19 eV below the valence-band top, and the hole gains up to 0.11 eV by exchange with itself.", "With so narrow a gap in r²SCAN the bands are far from parabolic, so the band mass is rough, and so is a shallow level's depth. Only the nearest neighbours are listed, so longer bonds may be left out.", "In r²SCAN the crystal's bands meet or nearly do, so its step to the valence-band top is rough.", "The remaining notes are on the crystal's structure and ground state.", "Spin–orbit coupling takes the ground state's density of states at the Fermi level from 0.03 to 0.06 per eV per atom."]}, "run_times": {"this_property": ["Our DFT code, r²SCAN single point (12 atoms, 36 k-points): 7 s on 4 vCPUs (Intel Xeon 6975P-C).", "Our DFT code, HSE06 single point with band energies, 4 runs (12 atoms, 64 k-points): from 3.5 min (bands at 11 k-points) to 7.4 min (bands at 9 k-points) on 16 vCPUs, summing to 22 min.", "Our DFT code, HSE06 single point (12 atoms, 64 k-points): 2.6 min on 16 vCPUs (AMD EPYC).", "Our DFT code, r²SCAN single point with band energies (12 atoms, 80 k-points, bands at 4 k-points): 19 s on 4 vCPUs (AMD EPYC).", "Our DFT code, r²SCAN DFPT permittivity and Born charges with their ground state (12 atoms, 36 k-points): 3.2 min on 16 vCPUs (AMD EPYC).", "Our DFT code, r²SCAN DFPT Γ-point phonons with their ground state (12 atoms, 36 k-points): 15 min on 16 vCPUs (AMD EPYC).", "pydefect, finite-size charge corrections, 8 runs: 2 to 3 s each on 4 vCPUs (AMD EPYC), summing to 17 s.", "Its runs, timed or not, include those on the perfect crystal, and the semilocal search for the defect's structures."]}}